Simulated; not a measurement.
{"material": "Ba₀.₅Pb₀.₅SnO₃/Ba₀.₅Pb₀.₅ZrO₃ on Ba₀.₅Pb₀.₅SnO₃(001)", "family": "junctions of perovskite oxides", "design": {"substrate": "Ba0.5Pb0.5SnO3", "face": "001", "first": "Ba0.5Pb0.5SnO3", "second": "Ba0.5Pb0.5ZrO3"}, "junction": "Ba₀.₅Pb₀.₅SnO₃/Ba₀.₅Pb₀.₅ZrO₃ on Ba₀.₅Pb₀.₅SnO₃(001)", "structure": "perovskite", "substrate": "Ba₀.₅Pb₀.₅SnO₃", "face": "(001)", "method": {"program": "dft", "version": "0.2.0 for most permittivities and relaxations of superlattices", "settings": "PAW at 520 eV. Each layer is relaxed in r²SCAN as a strained bulk crystal. Its band edges are those of a dielectric-dependent hybrid, which is PBE0 with its share of exact exchange set once to the inverse of the layer's electronic permittivity in r²SCAN. r²SCAN adds the shifts from a finer k-mesh and from spin–orbit coupling. The potentials at the atoms of an r²SCAN superlattice line up the two layers, whose middles are held while the interfaces relax, and the barriers are the mean of its two interfaces'."}, "check_against_measurements": {"summary": "The barrier for holes was compared with five measured junctions (Schafranek et al., 2011; Treske et al., 2015; Baniecki et al., 2017; Kim et al., 2019; Hoffmann et al., 2026), which are too few for a verdict. Two of the five are photoemission values that their authors think 0.3 and 0.4 eV too small, and two more junctions were left out since laboratories disagree. Its mean error was 0.58 eV in a value, more than the measured values' mean size of 0.34 eV, and 0.43 eV in a change between two junctions, which beats predicting no change (0.73 eV) only through one of the five. Two barriers calculated as 1.1 eV were measured as 0.16 and 0.30 eV, and one calculated as −0.54 eV as 0.15 eV. HSE06, which hadn't been chosen beforehand, did better on the same five, with 0.37 eV in a value and 0.16 eV in a change. The barrier for electrons did worse than predicting no change, with a mean error of 1.2 eV on six junctions, whose values were derived from valence offsets and gaps, or from tunnelling fits that their authors call underestimates (Kim et al., 2017 and 2019; Cho et al., 2021). Alloys and the gaps are unchecked.", "properties": {"barrier for holes": {"bar": "missed, with too few cases, an error in a change of 0.43 eV, against a bar of 0.35 and 0.73 for predicting no change, and an error in a value of 0.58 eV, against a bar of 0.17", "least_change_taken_as_resolved": "0.75 eV"}}, "failed": {"barrier for electrons": "an error in a change of 0.83 eV, against a bar of 0.13 and 0.27 for predicting no change"}}, "warnings": "An alloy is one small ordered cell, the interfaces are undoped, and the atoms don't vibrate. Whether a layer could be grown, or would relax its strain, separate or take another structure, is untested. Each bulk layer keeps a centre of inversion, so a ferroelectric is calculated unpolarised. The superlattice's free planes can polarise. In five junctions with a titanate, barring their moves in the plane changed the r²SCAN line-up by up to 0.05 eV. Relaxed in the DFT code's r²SCAN, eleven alloys' lattice constants lay from 0.1% below to 0.8% above the interpolated ones, so an alloy's strains can be out by that much. Two B cations in equal amounts are in rock-salt order, whose gap may be far from a random alloy's. The layers share an AO plane at one interface and a BO₂ plane at the other, and the barriers are the mean of the two. Those planes leave no charge even where the cations' valences differ, so any electron gas is left out.", "definitions": "The barrier for electrons is the second layer's conduction edge less the first's, and that for holes is the first's valence edge less the second's. Of the four methods, the last is the result, and the only one that the check against measurements speaks of. The substrate only sets the lattice in the plane. Strain is positive under tension, against a lattice that in an alloy is interpolated linearly between calculated ones.", "barriers_from_the_first_layer_into_the_second_eV": {"r²SCAN": {"electrons": 1.803, "holes": -0.438}, "HSE06": {"electrons": 1.967, "holes": -0.598}, "dielectric-dependent hybrid": {"electrons": 1.952, "holes": -0.635}, "that hybrid with spin–orbit coupling": {"electrons": 1.84, "holes": -0.647}}, "calculated_alignment": "staggered (type II)", "layers": [{"material": "Ba₀.₅Pb₀.₅SnO₃", "is_an_ordered_model_of_an_alloy": true, "strains_along_the_cell_vectors_in_the_plane_percent": [0.0, 0.0], "principal_strains_in_the_plane_percent": [0.0, 0.0], "strain_along_the_growth_percent": 0.37, "mean_bonds_A": {"Sn–O": 2.064}, "mean_B_O_B_angles_degrees": {"in the plane": 169.9, "across the plane": 165.9}, "electronic_permittivity_r2scan": 4.87, "share_of_exact_exchange": 0.205, "orbitals_of_the_edges_r2scan": {"valence": {"O 2p": 0.836, "Pb 6s": 0.15, "Pb 6p": 0.006}, "conduction": {"O 2s": 0.172, "O 2p": 0.174, "Sn 5s": 0.612, "Ba 6s": 0.011, "Pb 6s": 0.027}}, "gap_eV": {"r²SCAN": 1.965, "HSE06": 2.696, "dielectric-dependent hybrid": 3.028, "that hybrid with spin–orbit coupling": 3.025}, "structure_before_relaxing_A": {"symbols": ["O", "O", "O", "O", "O", "O", "O", "O", "O", "O", "O", "O", "Sn", "Sn", "Sn", "Sn", "Ba", "Pb", "Ba", "Pb"], "cell": [[5.801, 0.0, 0.0], [0.0, 5.801, 0.0], [0.0, 0.0, 8.203]], "positions": [[1.305225, 1.595275, -0.205096], [4.205725, 1.305225, 0.205096], [1.595275, 4.495775, -0.205096], [4.495775, 4.205725, 0.205096], [0.29002, 0.0, 2.05075], [2.61048, 2.9005, 2.05075], [1.305225, 1.595275, 4.306596], [4.205725, 1.305225, 3.896404], [1.595275, 4.495775, 4.306596], [4.495775, 4.205725, 3.896404], [-0.29002, 0.0, 6.15225], [3.19052, 2.9005, 6.15225], [0.0, 0.0, 0.0], [2.9005, 2.9005, 0.0], [0.0, 0.0, 4.1015], [2.9005, 2.9005, 4.1015], [2.9005, 0.0, 2.05075], [0.0, 2.9005, 2.05075], [2.9005, 0.0, 6.15225], [0.0, 2.9005, 6.15225]]}, "structure_after_relaxing_A": {"symbols": ["O", "O", "O", "O", "O", "O", "O", "O", "O", "O", "O", "O", "Sn", "Sn", "Sn", "Sn", "Ba", "Pb", "Ba", "Pb"], "cell": [[5.801, 0.0, 0.0], [0.0, 5.801, 0.0], [0.0, 0.0, 8.233284]], "positions": [[1.346088, 1.554399, 8.070616], [4.250444, 1.349955, 0.000765], [1.550556, 4.451045, 8.232518], [4.454912, 4.246601, 0.162667], [0.1122, 0.228698, 2.058321], [2.671036, 2.789172, 2.058321], [1.346088, 1.554399, 4.279309], [4.250444, 1.349955, 4.115876], [1.550556, 4.451045, 4.117407], [4.454912, 4.246601, 3.953974], [5.6888, -0.228698, 6.174963], [3.129964, 3.011828, 6.174963], [-0.0, 0.0, -0.0], [2.9005, 2.9005, -0.0], [-0.0, 0.0, 4.116642], [2.9005, 2.9005, 4.116642], [2.932734, -0.032411, 2.058321], [0.134153, 2.765682, 2.058321], [2.868266, 0.032411, 6.174963], [-0.134153, 3.035318, 6.174963]]}}, {"material": "Ba₀.₅Pb₀.₅ZrO₃", "is_an_ordered_model_of_an_alloy": true, "strains_along_the_cell_vectors_in_the_plane_percent": [-1.61, -1.61], "principal_strains_in_the_plane_percent": [-1.61, -1.61], "strain_along_the_growth_percent": 1.72, "mean_bonds_A": {"Zr–O": 2.098}, "mean_B_O_B_angles_degrees": {"in the plane": 161.9, "across the plane": 164.7}, "electronic_permittivity_r2scan": 5.15, "share_of_exact_exchange": 0.194, "orbitals_of_the_edges_r2scan": {"valence": {"O 2p": 0.776, "Pb 6s": 0.216}, "conduction": {"O 2p": 0.017, "Zr 4d": 0.943, "Pb 6p": 0.035}}, "gap_eV": {"r²SCAN": 3.329, "HSE06": 4.064, "dielectric-dependent hybrid": 4.346, "that hybrid with spin–orbit coupling": 4.218}, "structure_before_relaxing_A": {"symbols": ["O", "O", "O", "O", "O", "O", "O", "O", "O", "O", "O", "O", "Zr", "Zr", "Zr", "Zr", "Ba", "Pb", "Ba", "Pb"], "cell": [[5.801, 0.0, 0.0], [0.0, 5.801, 0.0], [0.0, 0.0, 8.420672]], "positions": [[1.305225, 1.595275, -0.210497], [4.205725, 1.305225, 0.210497], [1.595275, 4.495775, -0.210497], [4.495775, 4.205725, 0.210497], [0.290078, 0.0, 2.105168], [2.610422, 2.9005, 2.105168], [1.305225, 1.595275, 4.420833], [4.205725, 1.305225, 3.999839], [1.595275, 4.495775, 4.420833], [4.495775, 4.205725, 3.999839], [-0.290078, 0.0, 6.315504], [3.190578, 2.9005, 6.315504], [0.0, 0.0, 0.0], [2.9005, 2.9005, 0.0], [0.0, 0.0, 4.210336], [2.9005, 2.9005, 4.210336], [2.9005, 0.0, 2.105168], [0.0, 2.9005, 2.105168], [2.9005, 0.0, 6.315504], [0.0, 2.9005, 6.315504]]}, "structure_after_relaxing_A": {"symbols": ["O", "O", "O", "O", "O", "O", "O", "O", "O", "O", "O", "O", "Zr", "Zr", "Zr", "Zr", "Ba", "Pb", "Ba", "Pb"], "cell": [[5.801, 0.0, 0.0], [0.0, 5.801, 0.0], [0.0, 0.0, 8.482156]], "positions": [[1.255549, 1.64496, 8.243868], [4.146176, 1.245663, 1.3e-05], [1.654824, 4.555337, 8.482143], [4.545451, 4.15604, 0.238288], [0.134189, 0.250965, 2.120539], [2.64946, 2.766312, 2.120539], [1.255549, 1.64496, 4.479366], [4.146176, 1.245663, 4.241065], [1.654824, 4.555337, 4.241091], [4.545451, 4.15604, 4.00279], [5.666811, -0.250965, 6.361617], [3.15154, 3.034688, 6.361617], [0.0, -0.0, -0.0], [2.9005, 2.9005, -0.0], [0.0, -0.0, 4.241078], [2.9005, 2.9005, 4.241078], [2.956982, -0.056502, 2.120539], [0.133663, 2.766794, 2.120539], [2.844018, 0.056502, 6.361617], [-0.133663, 3.034206, 6.361617]]}}], "superlattice": {"thicknesses_A": {"Ba₀.₅Pb₀.₅SnO₃": 22.6, "Ba₀.₅Pb₀.₅ZrO₃": 27.6}, "atoms_held": [1, 3, 6, 8, 11, 14, 17, 20, 23, 26, 29, 31, 34, 36, 39, 42, 45, 48, 51, 53, 56, 59, 63, 66, 70, 73, 76, 79, 82, 85, 89, 92, 95, 98, 102, 105, 108, 111, 115, 118], "structure_before_relaxing_A": {"symbols": ["O", "O", "O", "O", "O", "O", "O", "O", "O", "O", "O", "O", "O", "O", "O", "O", "O", "O", "O", "O", "O", "O", "O", "O", "O", "O", "O", "O", "O", "O", "O", "O", "O", "Sn", "Sn", "Sn", "Sn", "Sn", "Sn", "Sn", "Sn", "Sn", "Sn", "Sn", "Ba", "Ba", "Ba", "Pb", "Pb", "Pb", "Ba", "Ba", "Pb", "Pb", "Pb", "O", "O", "O", "O", "O", "O", "O", "O", "O", "O", "O", "O", "O", "O", "O", "O", "O", "O", "O", "O", "O", "O", "O", "O", "O", "O", "O", "O", "O", "O", "O", "O", "O", "O", "O", "O", "O", "O", "O", "Zr", "Zr", "Zr", "Zr", "Zr", "Zr", "Zr", "Zr", "Zr", "Zr", "Zr", "Zr", "Zr", "Ba", "Ba", "Ba", "Pb", "Pb", "Pb", "Ba", "Ba", "Ba", "Ba", "Pb", "Pb", "Pb"], "cell": [[5.801, 0.0, 0.0], [0.0, 5.801, 0.0], [0.0, 0.0, 50.208538]], "positions": [[1.346088, 1.554399, 50.04587], [1.346088, 1.554399, 8.070616], [1.346088, 1.554399, 16.3039], [4.250444, 1.349955, 8.234049], [4.250444, 1.349955, 16.467333], [1.550556, 4.451045, 50.207772], [1.550556, 4.451045, 8.232518], [1.550556, 4.451045, 16.465802], [4.454912, 4.246601, 8.395951], [4.454912, 4.246601, 16.629235], [0.1122, 0.228698, 2.058321], [0.1122, 0.228698, 10.291605], [0.1122, 0.228698, 18.524889], [2.671036, 2.789172, 2.058321], [2.671036, 2.789172, 10.291605], [2.671036, 2.789172, 18.524889], [1.346088, 1.554399, 4.279309], [1.346088, 1.554399, 12.512593], [1.346088, 1.554399, 20.745877], [4.250444, 1.349955, 4.115876], [4.250444, 1.349955, 12.34916], [4.250444, 1.349955, 20.582444], [1.550556, 4.451045, 4.117407], [1.550556, 4.451045, 12.350691], [1.550556, 4.451045, 20.583975], [4.454912, 4.246601, 3.953974], [4.454912, 4.246601, 12.187258], [4.454912, 4.246601, 20.420542], [5.6888, 5.572302, 6.174963], [5.6888, 5.572302, 14.408247], [3.129964, 3.011828, 6.174963], [3.129964, 3.011828, 14.408247], [3.129964, 3.011828, 22.641531], [-0.0, -0.0, 0.0], [-0.0, -0.0, 8.233284], [-0.0, -0.0, 16.466568], [2.9005, 2.9005, 8.233284], [2.9005, 2.9005, 16.466568], [-0.0, -0.0, 4.116642], [-0.0, -0.0, 12.349926], [-0.0, -0.0, 20.58321], [2.9005, 2.9005, 4.116642], [2.9005, 2.9005, 12.349926], [2.9005, 2.9005, 20.58321], [2.932734, 5.768589, 2.058321], [2.932734, 5.768589, 10.291605], [2.932734, 5.768589, 18.524889], [0.134153, 2.765682, 2.058321], [0.134153, 2.765682, 10.291605], [0.134153, 2.765682, 18.524889], [2.868266, 0.032411, 6.174963], [2.868266, 0.032411, 14.408247], [5.666847, 3.035318, 6.174963], [5.666847, 3.035318, 14.408247], [5.666847, 3.035318, 22.641531], [1.255549, 1.64496, 24.523782], [1.255549, 1.64496, 33.005938], [1.255549, 1.64496, 41.488094], [4.146176, 1.245663, 24.762083], [4.146176, 1.245663, 33.244239], [4.146176, 1.245663, 41.726395], [4.146176, 1.245663, 1.3e-05], [1.654824, 4.555337, 24.762057], [1.654824, 4.555337, 33.244213], [1.654824, 4.555337, 41.726369], [4.545451, 4.15604, 25.000358], [4.545451, 4.15604, 33.482514], [4.545451, 4.15604, 41.96467], [4.545451, 4.15604, 0.238288], [0.134189, 0.250965, 26.882609], [0.134189, 0.250965, 35.364765], [0.134189, 0.250965, 43.846921], [2.64946, 2.766312, 26.882609], [2.64946, 2.766312, 35.364765], [2.64946, 2.766312, 43.846921], [1.255549, 1.64496, 29.241436], [1.255549, 1.64496, 37.723592], [1.255549, 1.64496, 46.205748], [4.146176, 1.245663, 29.003135], [4.146176, 1.245663, 37.485291], [4.146176, 1.245663, 45.967447], [1.654824, 4.555337, 29.003161], [1.654824, 4.555337, 37.485317], [1.654824, 4.555337, 45.967473], [4.545451, 4.15604, 28.76486], [4.545451, 4.15604, 37.247016], [4.545451, 4.15604, 45.729172], [5.666811, 5.550035, 22.641531], [5.666811, 5.550035, 31.123687], [5.666811, 5.550035, 39.605843], [5.666811, 5.550035, 48.087999], [3.15154, 3.034688, 31.123687], [3.15154, 3.034688, 39.605843], [3.15154, 3.034688, 48.087999], [-0.0, -0.0, 24.76207], [-0.0, -0.0, 33.244226], [-0.0, -0.0, 41.726382], [2.9005, 2.9005, 24.76207], [2.9005, 2.9005, 33.244226], [2.9005, 2.9005, 41.726382], [2.9005, 2.9005, 0.0], [-0.0, -0.0, 29.003148], [-0.0, -0.0, 37.485304], [-0.0, -0.0, 45.96746], [2.9005, 2.9005, 29.003148], [2.9005, 2.9005, 37.485304], [2.9005, 2.9005, 45.96746], [2.956982, 5.744498, 26.882609], [2.956982, 5.744498, 35.364765], [2.956982, 5.744498, 43.846921], [0.133663, 2.766794, 26.882609], [0.133663, 2.766794, 35.364765], [0.133663, 2.766794, 43.846921], [2.844018, 0.056502, 22.641531], [2.844018, 0.056502, 31.123687], [2.844018, 0.056502, 39.605843], [2.844018, 0.056502, 48.087999], [5.667337, 3.034206, 31.123687], [5.667337, 3.034206, 39.605843], [5.667337, 3.034206, 48.087999]]}, "structure_after_relaxing_A": {"symbols": ["O", "O", "O", "O", "O", "O", "O", "O", "O", "O", "O", "O", "O", "O", "O", "O", "O", "O", "O", "O", "O", "O", "O", "O", "O", "O", "O", "O", "O", "O", "O", "O", "O", "Sn", "Sn", "Sn", "Sn", "Sn", "Sn", "Sn", "Sn", "Sn", "Sn", "Sn", "Ba", "Ba", "Ba", "Pb", "Pb", "Pb", "Ba", "Ba", "Pb", "Pb", "Pb", "O", "O", "O", "O", "O", "O", "O", "O", "O", "O", "O", "O", "O", "O", "O", "O", "O", "O", "O", "O", "O", "O", "O", "O", "O", "O", "O", "O", "O", "O", "O", "O", "O", "O", "O", "O", "O", "O", "O", "Zr", "Zr", "Zr", "Zr", "Zr", "Zr", "Zr", "Zr", "Zr", "Zr", "Zr", "Zr", "Zr", "Ba", "Ba", "Ba", "Pb", "Pb", "Pb", "Ba", "Ba", "Ba", "Ba", "Pb", "Pb", "Pb"], "cell": [[5.801, 0.0, 0.0], [0.0, 5.801, 0.0], [0.0, 0.0, 50.208538]], "positions": [[1.498548, 1.380247, 50.038765], [1.346088, 1.554399, 8.070616], [1.316903, 1.583701, 16.326526], [4.250444, 1.349955, 8.234049], [4.225866, 1.325307, 16.466637], [1.396586, 4.31789, 50.176539], [1.550556, 4.451045, 8.232518], [1.575149, 4.475575, 16.465738], [4.454912, 4.246601, 8.395951], [4.476347, 4.225275, 16.618414], [0.100188, 0.242503, 2.05724], [0.1122, 0.228698, 10.291605], [0.104951, 0.220926, 18.523395], [2.720849, 2.800604, 2.076349], [2.671036, 2.789172, 10.291605], [2.679442, 2.796246, 18.523352], [1.28303, 1.614992, 4.262442], [1.346088, 1.554399, 12.512593], [1.426147, 1.474386, 20.711787], [4.208498, 1.31006, 4.111412], [4.250444, 1.349955, 12.34916], [4.37011, 1.474075, 20.562029], [1.597353, 4.505741, 4.107897], [1.550556, 4.451045, 12.350691], [1.426308, 4.330996, 20.562577], [4.511415, 4.19297, 3.964859], [4.454912, 4.246601, 12.187258], [4.273585, 4.427886, 20.487011], [5.692476, 5.576104, 6.173467], [5.6888, 5.572302, 14.408247], [3.123184, 3.009928, 6.172969], [3.129964, 3.011828, 14.408247], [2.823467, 2.930236, 22.643497], [-0.000738, -0.004326, -0.043706], [0.0, 0.0, 8.233284], [-0.003064, -0.005065, 16.466963], [2.9005, 2.9005, 8.233284], [2.905769, 2.903579, 16.466926], [-0.002954, -0.001814, 4.110754], [0.0, 0.0, 12.349926], [-0.006067, -0.033953, 20.584238], [2.896781, 2.905083, 4.115616], [2.9005, 2.9005, 12.349926], [2.934466, 2.906432, 20.584209], [2.921999, 5.781215, 2.033506], [2.932734, 5.768589, 10.291605], [2.921225, 5.780449, 18.528938], [0.116009, 2.739717, 2.103939], [0.134153, 2.765682, 10.291605], [0.16267, 2.738061, 18.526348], [2.863492, 0.038287, 6.179439], [2.868266, 0.032411, 14.408247], [5.661469, 3.038466, 6.173643], [5.666847, 3.035318, 14.408247], [6.024914, 2.677441, 22.593357], [1.177274, 1.723448, 24.647273], [1.255549, 1.64496, 33.005938], [1.264361, 1.636115, 41.495502], [4.119124, 1.24186, 24.760217], [4.146176, 1.245663, 33.244239], [4.153643, 1.249881, 41.722417], [4.412717, 1.486462, -0.04628], [1.658917, 4.582549, 24.760028], [1.654824, 4.555337, 33.244213], [1.650945, 4.548927, 41.72354], [4.484264, 4.217444, 24.923099], [4.545451, 4.15604, 33.482514], [4.536532, 4.165742, 41.957182], [4.298364, 4.42599, 0.104112], [0.124954, 0.248929, 26.877009], [0.134189, 0.250965, 35.364765], [0.128151, 0.24172, 43.85304], [2.65168, 2.775768, 26.877065], [2.64946, 2.766312, 35.364765], [2.659764, 2.770452, 43.846468], [1.251919, 1.648731, 29.218091], [1.255549, 1.64496, 37.723592], [1.212212, 1.689969, 46.167258], [4.150959, 1.255121, 29.009626], [4.146176, 1.245663, 37.485291], [4.120012, 1.21145, 45.972021], [1.645561, 4.550742, 29.009685], [1.654824, 4.555337, 37.485317], [1.689759, 4.582798, 45.966612], [4.514809, 4.186842, 28.798256], [4.545451, 4.15604, 37.247016], [4.582202, 4.122159, 45.781838], [5.771391, 5.878205, 22.64349], [5.675636, 5.560742, 31.12627], [5.666811, 5.550035, 39.605843], [5.701955, 5.575393, 48.080316], [3.140898, 3.025919, 31.126281], [3.15154, 3.034688, 39.605843], [3.109249, 3.004534, 48.069016], [0.015004, -0.040192, 24.765709], [0.0, 0.0, 33.244226], [0.001277, -0.003722, 41.723688], [2.940828, 2.885603, 24.76572], [2.9005, 2.9005, 33.244226], [2.904976, 2.899741, 41.722276], [2.901562, 2.903221, -0.034855], [-0.000855, -0.009851, 29.011649], [0.0, 0.0, 37.485304], [0.013154, -0.001685, 45.970213], [2.910469, 2.901507, 29.011635], [2.9005, 2.9005, 37.485304], [2.905725, 2.889823, 45.96347], [2.967147, 5.734533, 26.893157], [2.956982, 5.744498, 35.364765], [2.965039, 5.73827, 43.837046], [0.200969, 2.69962, 26.848902], [0.133663, 2.766794, 35.364765], [0.152354, 2.750536, 43.862718], [2.926322, -0.02552, 22.62955], [2.849206, 0.051364, 31.121926], [2.844018, 0.056502, 39.605843], [2.878791, 0.02074, 48.105615], [5.678867, 3.022679, 31.116431], [5.667337, 3.034206, 39.605843], [5.672448, 3.033146, 48.08741]]}}, "run_times": ["r²SCAN relaxation of a strained layer in the DFT code, 4 runs (20 atoms): 36 to 68 s each on 16 vCPUs (AMD EPYC).", "r²SCAN bands and permittivity of a strained layer in the DFT code, 2 runs (20 atoms): 58 to 166 s each on 16 vCPUs (AMD EPYC, Intel Xeon).", "r²SCAN, HSE06, dielectric-dependent hybrid and spin–orbit levels of a strained layer in the DFT code, 2 runs (20 atoms): 121 to 155 s each on 16 vCPUs (AMD EPYC).", "r²SCAN relaxation of the superlattice (120 atoms): 284 s on 16 vCPUs (AMD EPYC)."]}